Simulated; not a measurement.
{"formula": "CaTi2O4", "space_group": "Pmmn", "property": "magnetic ground state among collinear orders", "method": {"name": "r²SCAN+U (U = 1.4 eV on Ti)", "program": "dft", "known_error": "On oxides and halides with a U in our tests, it told rightly whether a magnet has a net moment or is an antiferromagnet in 158 of 184, missed measured ordered moments by 0.3 μB on average, and gave an order to 10 of 11 that really have none. Its competing phases and elements may have used one too. Put on one zero, their energies agreed within 0.13 meV per atom in nine of ten, but about one magnetic run in fifty ended in another state."}, "notes": ["The moments are spins alone, and a site's is that within a sphere whose radius is about 0.4 of its atom's shortest bond.", "A label such as Ti1 counts that element's sites, in the structure's order.", "A U can give moments to a compound with one d electron that really has none, as it does the metal SrVO₃, and VO₂, whose ions really pair."], "caution": "Some of these results are doubtful; see the notes after them.", "structure": {"origin_choice": 2, "cell": {"a": 6.039, "b": 11.077, "c": 5.236}, "sites": [["Ca", "2a", 0.25, 0.25, 0.1575], ["Ca", "2b", 0.25, 0.75, 0.4801], ["Ti", "4c", 0, 0, 0], ["Ti", "4e", 0.25, 0.0154, 0.5191], ["O", "4e", 0.25, 0.1033, 0.8403], ["O", "4e", 0.25, 0.5848, 0.181], ["O", "8g", 0.0043, 0.6053, 0.6677]], "relaxed_in": "r²SCAN+U (U = 1.4 eV on Ti)", "starting_structure": "a calculated one from the Alexandria database"}, "values": {"magnetic_order": "antiferromagnetic", "kind_of_order_is_decided_in_this_method": true, "net_moment_μB_per_formula_unit": 0.0, "site_moments_μB": {"Ti1": [0.63, -0.63], "Ti2": [0.65, -0.65]}, "list_of_orders": [{"order": "the ground state's order (spins opposed in none of the Ti1–Ti2 pairs at 2.97 Å, all of the Ti2–Ti2 pairs at 3.06 Å, all at 5.18 Å and all of the Ti1–Ti1 pairs at 5.51 Å)", "energy_meV_per_magnetic_atom": -31}, {"order": "spins opposed in none of the Ti1–Ti2 pairs at 2.97 Å, all of the Ti2–Ti2 pairs at 3.06 Å, none at 5.18 Å and none of the Ti1–Ti1 pairs at 5.51 Å", "energy_meV_per_magnetic_atom": -29}, {"order": "spins opposed in half of the Ti1–Ti2 pairs at 2.97 Å, all of the Ti2–Ti2 pairs at 3.06 Å, all at 5.18 Å and all of the Ti1–Ti1 pairs at 5.51 Å", "energy_meV_per_magnetic_atom": -22}, {"order": "spins opposed in all of the Ti1–Ti2 pairs at 2.97 Å, none of the Ti2–Ti2 pairs at 3.06 Å, all at 5.18 Å and all of the Ti1–Ti1 pairs at 5.51 Å", "energy_meV_per_magnetic_atom": -14.2}, {"order": "parallel spins", "energy_meV_per_magnetic_atom": 0}]}, "ground_state": {"method": "r²SCAN+U", "program": "dft", "energy_above_hull_meV_per_atom": 55}, "notes_on_the_results": {"notes": ["By their coarse meshes of k-points, the list's energies can be several meV off.", "The crystal lies 55 meV per atom above another structure of this formula, a measured one (COD 1008153) in space group Cmcm.", "Spins are parallel out to 3.02 Å, and opposed in all of the Ti2–Ti2 pairs at 3.05 Å and in all of the Ti1–Ti2 pairs at 3.11 Å.", "This is the lowest state found from 43 collinear starts. The list's distances and energies, per Ti, are from rougher runs with fewer k-points, on the structure relaxed from parallel spins. With the two compared states relaxed and with the full k-points, this state lies 37 meV per Ti below parallel spins. The list leaves out further states, from −22 up.", "The electrons with a U may settle in several states, and this is the lowest that a search found in this cell."]}}